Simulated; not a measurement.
{"formula": "CoGeON", "space_group": "P4/mmm", "property": "altermagnetism and spin splitting", "method": {"name": "r²SCAN", "program": "dft", "known_error": "Its classing of a given order agreed with a second analysis for all 137 antiferromagnets in our tests, so it is as sure as the calculated order and structure."}, "notes": ["These values belong to the calculated collinear order, which may well not be the real one, and another order would have others.", "In the calculated order, spins are opposed in half of the Co–Co pairs at 3.00 Å and in half at 4.24 Å. The real crystal's pattern can be another.", "The remaining notes are on the crystal's structure and ground state.", "r²SCAN can give a metal moments that are too large, or that the real one lacks, and can choose the wrong order."], "caution": "The crystal's structure or ground state is in some doubt; see the notes after the results.", "structure": {"cell": {"a": 2.995, "c": 4.375}, "sites": [["Co", "1a", 0, 0, 0], ["Ge", "1d", 0.5, 0.5, 0.5], ["O", "1c", 0.5, 0.5, 0], ["N", "1b", 0, 0, 0.5]], "relaxed_in": "r²SCAN", "starting_structure": "a calculated one from the Open Quantum Materials Database"}, "values": {"is_altermagnet": false, "largest_spin_moment_within_a_sphere_μB": 2.29}, "ground_state": {"method": "r²SCAN", "program": "dft", "energy_above_hull_meV_per_atom": 530, "magnetic_order": "antiferromagnetic"}, "notes_on_the_results": {"notes": ["It isn't an altermagnet, since a translation takes one spin's atoms to the other's, which makes the two spins' bands the same at every k-point. None of the orders that were searched is one.", "The remaining notes are on the crystal's structure and ground state.", "In its magnetic order, a distortion strains the crystal by up to 0.3% and shifts atoms by up to 0.09 Å, which is averaged out in the structure that is given."]}}